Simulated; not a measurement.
{"film": "TaN", "face": "ε-TaN(10-11)", "precursor": "TaH3Cp2", "co_reactants": ["NH3", "H2"], "abbreviations": {"CpH": "cyclopentadiene, C5H6", "Cp": "cyclopentadienyl, C5H5"}, "about": "A calculated cycle of thermal atomic layer deposition (ALD), in growth on one face of the film itself, so it says nothing of nucleation on another material. Its values are calculated, and use a measurement only where they say so. The precursor and the process may never have been tried, and volatility wasn't calculated. * marks an adsorbed species, (g) a gas and (s) a solid. Formulas show which atoms are joined, and no multiple bonds.", "caveat": "In rev-vdW-DF2's tests of this slab with Cl, CO and an adatom, a finer k-mesh than the energies' moved an energy of adsorption by up to 0.02 eV (0.7%), a wider cell (where the site was the same) by 0.006 eV (0.3%), and more held layers by 0.03 eV (1.1%), where the percentages are of those energies' mean size. Vibrations are taken on a rigid slab, so by the reduced mass the stretch of a bond to one of its N, other than H's, can be a quarter or more too low. The film is taken to be this form of the crystal, though it may grow in another, or be amorphous.", "series": ["Thermal ALD on ε-TaN(10-11) with NH3 and then H2, in which the metal's precursor changes", "Thermal ALD on ε-TaN(10-11) from TaH3Cp2, in which the co-reactant changes", "Thermal ALD from TaH3Cp2 and NH3 and then H2, in which the film or its face changes"], "conditions": "TaH3Cp2 at 10 Pa for 2 s, then NH3 at 100 Pa for 10 s, then H2 at 100 Pa for 10 s, each followed by 5 s in vacuum.", "method": {"slab": "The slab was cut from the crystal at rev-vdW-DF2's lattice (a = 5.210, c = 2.913 Å), and is 9.2 Å thick, with its lowest 58% of atoms held and N outermost. In rev-vdW-DF2 it had the lowest surface energy of 12 endings with the film's own formula, of 4 low-index faces that aren't polar, each in its smallest cell.", "dft": "Plane-wave PAW DFT in our DFT code. Each adsorbed fragment and each step was calculated alone on a slab about 11 to 14 Å wide. Learned potentials proposed poses and paths, and rev-vdW-DF2 gave the structures and the adsorbates' harmonic vibrations. r²SCAN+rVV10, optB88-vdW and RPBE are single points on those. optB88-vdW is close kin to rev-vdW-DF2, so their agreement shows little. RPBE has no dispersion, and can leave a molecule unbound on those structures, which acts as a false barrier to its landing, so its kinetics means little for bulky precursors.", "network": "The steps were listed by rule: the loss of each ligand, the scissions of small fragments, chosen transfers of H and of ligands, and the ways to volatile products. A step outside that list may be faster. A metal complex or silane that any of our cycles doses is taken only in the pose in which it lands, even where a step makes it on the face. Some have a form that is lower by 0.2 to about 2 eV, so such a step can be far too slow. A larger ligand breaks down only by the one or two routes that a rough search with the learned potential PET-MAD found easiest, and takes H in one order. That choice matters: for one Ru precursor, adding other cycles' carbon fragments cut the growth 7 to 600 times, and the precursor's own deposition thousands of times. On a nitride the metal can also take one NH3, or a fragment of it, which may have fewer H as ligands leave. It keeps that while its other ligands leave in one assumed order. The metal and its N then join a nitride as at a kink, bare or with one adsorbed O, or in the further run with one halogen, and nitrides can grow in every run. No N bridges two adsorbed metal atoms, and the slab's own N can be bonded to, but leaves only by way of the solid. An amine or a hydrazine gives the metal N only by breaking on the face. For crowding, species with only N, H and the metal count as a co-reactant's, whichever reactant brought their N.", "rates": "Harmonic transition-state theory, on the adsorbates' own modes less a saddle's lowest, with those under 50 cm⁻¹ raised to that, and ideal gases with their full entropy. There's no tunnelling, and equivalent paths count once. Diffusion and a molecule's landing in its adsorbed state are assumed to have no barrier. An atom joins or leaves a solid, with no barrier, as a bare adatom. On a flat face a lone one usually lies well above the solid, so the last ligand may leave more easily at a real step or island. A metal atom can also do so with one of the face's O, as at a kink, and in a further run with one halogen. Either can give etching, which may or may not be real. Where DFT's layers of a compound film's own elements, or of Al or Zn, gather into islands, atoms also pass straight between those and the solids, which can speed etching as well as growth, though a step's values are a lone adatom's. Other atoms first have to leave theirs.", "simulation": "Our own mean-field rate equations, with 15 sites a nm² and nothing fitted to measurements, ran from the clean face for up to 100 cycles. Residues can go on building up for thousands, so even a growth that isn't marked as still changing may later fall, or stop. By-products never return, one with a metal, Si or B but no C or H leaves no faster than its vapour pressure in that functional allows (where it isn't also a reactant, and the calculated solids and 100 Pa of O2 can make it up; RPBE's is often many powers of ten above the others', and can give false etching), and the face keeps its structure. In a cycle, residues stay on top and block the face, and a solid that their chemical potentials favour is only noted. The precursor was also run by itself, on the steps that all its cycles on this face share, and once more with its metal's carbides, nitrides, oxides and phosphides free to grow and one atomic layer of the film within reach. Any carbon of its own can also become graphite, with no barrier, in a third such run, and in no other. In those three its own O, and its N except on a nitride, are crowded as its other fragments are. No other solid has a surface of its own, so the model can miss the growth of an oxide that ends a real window. The cycles ended sooner only where they repeated exactly, or were very slow to integrate. Any others are marked as still changing if their deposit varied by over 5% plus 0.005 atoms a nm² in the last 30, unless they swing. A swing's mean can depend on the time steps. The metal and each calculated compound of the film's two elements can grow, with no barrier to nucleation or to mixing, though a bare metal atom reaches a compound only through its pure solid, and one atomic layer of the earlier film can react in each cycle, or in the whole of a reactant's run by itself. Many windows rest on that depth. Bare foreign adatoms that are under 1e-20 a site name no solid, unless the face also holds islands of them, or bare carbon chains.", "crowding": "A fragment's binding weakens as in DFT's layers of it, or of one with the same two or more atoms other than H, and steeply beyond the densest, which a small cell can make too sharp for a large ligand. Any other, and NH3, is raised by the layer's spreading pressure times its van der Waals footprint, and if it's volatile by at most its binding. Any attraction in DFT's layers is left out, unless single atoms gather into islands. A gas with a calculated vapour pressure counts as volatile above 1e-4 Pa, a sharp switch that can itself start or stop the growth. Only this cycle's own layers lend their curves, so another cycle on this face may crowd the same fragment differently. A molecule that may lie on top of the layer takes almost no room, so one that evaporates slowly can pile up past a layer. A metal complex's saddle is raised as its reactants are, and any other by the mean of its two sides. There are no hydrogen bonds between unlike species, so NH3 and H2O are hindered too much. In 5678 of our rev-vdW-DF2 calculations of a fragment or a saddle in a layer of another, made after this rule was chosen, the mean rise was 0.52 eV, and 0.80 eV by this rule, whose mean error was 0.50 eV (77% of the rises' mean size). 40% of those layers were of O, CO, Cl or F, and 75% on pure metals. A full layer can jam, since a step's products need their whole size in it, which can give a false lack of growth. Growth can be very sensitive to those sizes: making one residue 7% smaller cut one cycle's a hundredfold, and giving fragments that differ only in H their own sizes, in place of one, moved some onsets by over 200 K, in several functionals alike. The model also assumes that H crowds only H, that bare metal atoms crowd only each other, that a co-reactant's own O, N, halogen, Si, B, Al or Zn species crowd only each other (but for O beside a halide or oxide precursor), and that all the rest crowd each other. In DFT's layers those groups do crowd each other. The assumption stands in for a real layer's defects and for reactions on top of it, so the groups' amounts can add up to more than a real face holds. One further run has a single group. Where a layer was calculated in two cells, and its lone fragment binds more strongly in the wider one than in the narrower, that gain is left out, as is any smaller repulsion."}, "checks_against_measurements": ["This model missed our pass mark against published processes (70% of each outcome right, and temperatures within 50 K, better than guessing their median and 75% in order). So did an earlier version, whose cases guided its changes. It ran at its own doses, on flat faces, and is fitted to no case, but wasn't built blind to any. Growth counted, self-limited or not, at any temperature that the paper tried, unless one foreign solid stayed favoured. The figures are rev-vdW-DF2's. Its new cases are too few for a pass. Of 6 processes that grew the metal, it grew it in 3, but all of those are just old cases with one more dose. In 6 that grew an oxide or a nitride, it grew no metal, but nothing else either. For 7 precursors, its temperatures of decomposition were a mean 219 K from the published ones (42% of the absolute temperature; +162 K with its sign), or 120 K (23%; +40 K) if their carbon can become graphite, against 85 K for guessing their median. Many of the published ones are only upper bounds, and one is disputed. On the old cases, which are no test of the changes, it grew the metal in 19 of the 24 that did (RPBE in 4, and rev-vdW-DF2 in 2 if every adsorbate crowds every other), and wrongly in 3 of the 11 that didn't. It was off by 78 K (16%; +58 K) in 18 lowest reported temperatures of growth, against 47 K for guessing, and by 267 K (50%; +255 K) in 8 of decomposition, or 126 K (24%; +37 K) with graphite, against 86 K. Temperatures outside 50 to 650 °C count as those ends, and without graphite 9 of the 15 precursors didn't decompose below 650 °C. Most of the processes that grew the metal burn the ligands of Ru, Rh or Ir, and none confirms the model's growth from a chloride, or of a silicide or an aluminide.", "The model also missed our pass mark on published processes for Co, Cu, Ni, Pt, W and four nitrides, with no silicide or aluminide among them. They were listed beforehand, but the model was then changed after runs on closely related cycles, and a few weren't calculated. In rev-vdW-DF2 it grew the metal in 13 of 15 that did (7 if every adsorbate crowds every other, and 4 in RPBE), though two of those were only a Cu precursor's own decomposition. The count stayed at 13 until more of nitrogen's steps were added, which made it 14, but that came after these results had been seen, so the gain is no test. It grew the metal in just 2 of 12 more that had been set aside as poorer tests. It grew a conducting nitride in 2 of 10 that did, and only from 450 °C. Of 28 that gave an oxide, another nitride or nothing, it wrongly grew the conductor in 11 (4 with that crowding), and nothing in 14. With O₂ or O₃ as the only co-reactant, all 12 processes of Co, Cu, Ni and W really gave oxides, but it gave the metal in 7. It was off by a mean 122 K (23% of the absolute temperature; +89 K with its sign) in 11 lowest reported temperatures of growth, most of all on the nitrides, against 79 K for guessing their median. In 11 temperatures of decomposition, many only bounds and none on Cu or Ni, it was off by 264 K (51%; +264 K), or 135 K (26%; +84 K) with graphite, against 66 K. Those figures count as 650 °C the 2 that didn't grow below that, and the 7 that didn't decompose (1 with graphite).", "Against the tabulated enthalpies of 26 whole reactions of 12 precursors (halides, carbonyls and RuO₄), for each molecule of precursor, the mean absolute error was 1.57 eV (47% of the mean size) in rev-vdW-DF2, 1.59 (47%) in r²SCAN+rVV10, 1.94 (57%) in optB88-vdW and 1.76 (52%) in RPBE. Every one was too far uphill in every method, so the methods' spread doesn't show this error. VASP repeated three of them in all but RPBE, and was a further 0.05 to 0.36 eV uphill (2% to 13% of the error). In rev-vdW-DF2, 93 differences between them of over 0.3 eV (5.1 on average) were 15% off, and 95% had the right sign. So rev-vdW-DF2 missed our pass mark (0.5 eV and 15%). For 3 that burn two precursors' ligands, the mean absolute error was 5.53 eV (8.9% of the mean size) in rev-vdW-DF2, 4.46 (7.1%) in r²SCAN+rVV10, 5.67 (9.1%) in optB88-vdW and 4.88 (7.8%) in RPBE. So rev-vdW-DF2 missed our pass mark (the same).", "Against 15 barriers of small molecules on Ru, Rh, Ir and NiAl, derived from measurements (three are those of functionals that match molecular beams, one of them RPBE), the mean absolute error was 0.41 eV (46% of the mean size) in rev-vdW-DF2, 0.50 (55%) in r²SCAN+rVV10, 0.35 (39%) in optB88-vdW and 0.16 (18%) in RPBE. On average rev-vdW-DF2 put the 7 from the gas 0.56 eV (77%) too low, the 5 splittings on the surface 0.29 eV (31%) too low and the 3 recombinations 0.28 eV (22%) too high. In rev-vdW-DF2, 29 differences between them of over 0.2 eV (0.87 on average) were 58% off, and 86% had the right sign. So rev-vdW-DF2 missed our pass mark (0.2 eV and 25%, with differences under 50% off and 85% right in sign). RPBE met it. Trends between faces are barely tested. No measured case had a halogen, a precursor or a large ligand, or was on Mo or a silicide.", "Against 9 binding energies of H, O and small molecules on Ru, Rh and Ir, derived from measurements, the mean absolute error was 0.33 eV (29% of the mean size) in rev-vdW-DF2, 0.49 (43%) in r²SCAN+rVV10, 0.33 (29%) in optB88-vdW and 0.29 (25%) in RPBE. In rev-vdW-DF2, all of them were too strong. RPBE's error is mostly that of NH₃ and two alkanes, which it binds too weakly or not at all. In rev-vdW-DF2, 7 differences between them of over 0.2 eV (0.61 on average) were 25% off, and 100% had the right sign. So rev-vdW-DF2 missed our pass mark (0.2 eV and 25%, with differences under 50% off and 85% right in sign). Trends between faces are barely tested. No measured case had a halogen, a precursor or a large ligand, or was on Mo or a compound."], "this_network": {"fragments": 84, "steps": {"with a saddle": 136, "with no saddle on their lowest proposed path": 4, "with an estimated top": 11, "dropped, since a fragment of theirs falls apart by itself": 1, "left out for want of a value": 1}, "layers": 14, "left_out": ["TaH2(NH2)Cp2* + H* → TaH(NH2)Cp2* + H2*"]}, "how_steps_are_given": "Each functional's list is the reaction energy and the barrier (electronic, in eV), and log10 of the rate constant per second at 200, 300 and 400 °C. All are for the bare face, and count from reactants that lie apart, so crowding changes them. A rate is the constant times each reactant's coverage, and a landing's is for one site at its dose's pressure. The bonds and the prefactor are rev-vdW-DF2's, and the prefactor goes with the electronic barrier at 300 °C. The lists of fastest steps rank only scissions, chosen transfers and desorption, and not additions or most other reverse steps, which may be faster.", "cycle": {"simulation": "rev-vdW-DF2's at 450 °C", "outcome": "self-limited growth; a dose converts or removes nearly all of the main solid within reach, so the amounts may depend on that assumed depth", "its mean cycle's balance for each Ta atom, to two figures, without traces but with side reactions, which an endless supply of gas can make huge": "TaH3Cp2(g) + 22000 NH3(g) → 0.0063 Ta5N6(s) + 0.96 TaN(s) + 1.1 CH3CCH(g) + 0.5 C2H4(g) + 0.59 C2H2(g) + 34000 H2(g) + 11000 N2(g) + 4.6 CH4(g)", "doubt": "For its gases to leave at 450 °C, the model's crowding has to weaken their binding: C2H2's by at least 1.0 eV. On a real face they may stay, or react in another way.", "route": "One closed route along that cycle's net flows, for one unit of TaN. Others run beside it, so its net reaction needn't be the balance.", "net": {"reaction": "TaH3Cp2(g) + 12 H2(g) + NH3(g) → TaN(s) + 10 CH4(g)", "electronic energy, and free energy at 200, 300 and 400 °C with each gas at 1 bar, in eV": {"rev-vdW-DF2": [-12.67, -8.87, -8.48, -8.05], "r²SCAN+rVV10": [-13.99, -10.19, -9.8, -9.37], "optB88-vdW": [-12.73, -8.93, -8.54, -8.11], "RPBE": [-13.48, -9.68, -9.29, -8.86]}, "agreement": "The functionals agree on the sign at 300 °C, where they differ by up to 1.32 eV, or 15% of its mean size."}, "doses": [{"dose": "TaH3Cp2", "sum": "TaH3Cp2(g) + CH* → Ta(cyclo[CCHCHCHCH])* + 2 CHCC* + 4 H2(g)", "steps": [{"step": "TaH3Cp2(g) → TaH3Cp2*", "rev-vdW-DF2": [-3.49, 0.0, 3.7, 3.6, 3.6], "r²SCAN+rVV10": [-3.88, 0.0, 3.7, 3.6, 3.6], "optB88-vdW": [-3.59, 0.0, 3.7, 3.6, 3.6], "RPBE": [-1.39, 0.0, 3.7, 3.6, 3.6]}, {"step": "TaH3Cp2* → TaH2Cp2* + H*, with no saddle by assumption", "note": "Many starts of TaH3Cp2* fell apart as they relaxed on the learned potential PET-MAD, so the simulation lets it split and rejoin with no saddle, beside any path that has one. DFT didn't test that.", "reaction_energy_eV": {"rev-vdW-DF2": -1.28, "r²SCAN+rVV10": -1.4, "optB88-vdW": -1.2, "RPBE": -0.86}}, {"step": "TaH2Cp2* → TaHCp2* + H*", "rev-vdW-DF2": [-0.66, 0.25, 11.6, 11.9, 12.2], "r²SCAN+rVV10": [-0.67, 0.28, 11.3, 11.6, 11.9], "optB88-vdW": [-0.63, 0.28, 11.3, 11.7, 11.9], "RPBE": [-0.59, 0.24, 11.7, 12.0, 12.2], "bonds_at_the_saddle": "Ta–H 2.47 Å", "log10_prefactor": 14.1}, {"step": "TaHCp2* → TaCp2* + H*", "rev-vdW-DF2": [-0.6, 0.48, 8.8, 9.6, 10.2], "r²SCAN+rVV10": [-0.52, 0.51, 8.4, 9.3, 9.9], "optB88-vdW": [-0.51, 0.5, 8.5, 9.4, 10.0], "RPBE": [-0.61, 0.5, 8.5, 9.4, 10.0], "bonds_at_the_saddle": "Ta–H 2.59 Å", "log10_prefactor": 13.8}, {"step": "TaCp2* → Ta(cyclo[CCHCHCHCH])(Cp)* + H*", "rev-vdW-DF2": [-1.16, 0.57, 9.7, 10.5, 11.1], "r²SCAN+rVV10": [-1.25, 0.53, 10.1, 10.8, 11.3], "optB88-vdW": [-1.2, 0.55, 9.9, 10.7, 11.2], "RPBE": [-1.03, 0.65, 8.8, 9.7, 10.4], "bonds_at_the_saddle": "C–H 1.30 Å", "log10_prefactor": 15.5}, {"step": "Ta(cyclo[CCHCHCHCH])(Cp)* → Ta(Cp)* + cyclo[CCHCHCHCH]*", "rev-vdW-DF2": [0.24, 1.69, -4.4, -1.2, 1.1], "r²SCAN+rVV10": [0.24, 1.82, -5.8, -2.4, 0.1], "optB88-vdW": [0.18, 1.57, -3.1, -0.2, 1.9], "RPBE": [-0.1, 1.31, -0.4, 2.1, 3.8], "bonds_at_the_saddle": "Ta–C 2.79 Å", "log10_prefactor": 13.6}, {"step": "Ta(Cp)* → Ta(cyclo[CCHCHCHCH])* + H*", "rev-vdW-DF2": [-0.44, 0.62, 7.0, 8.0, 8.7], "r²SCAN+rVV10": [-0.5, 0.66, 6.6, 7.7, 8.4], "optB88-vdW": [-0.4, 0.68, 6.4, 7.5, 8.3], "RPBE": [-0.2, 0.75, 5.7, 6.9, 7.7], "bonds_at_the_saddle": "C–H 1.51 Å", "log10_prefactor": 13.5}, {"step": "cyclo[CCHCHCHCH]* → cyclo[CCHCCHCH]* + H*", "rev-vdW-DF2": [0.22, 1.66, -2.9, -0.2, 1.7], "r²SCAN+rVV10": [0.23, 1.83, -4.7, -1.6, 0.5], "optB88-vdW": [0.24, 1.8, -4.3, -1.4, 0.8], "RPBE": [0.44, 1.89, -5.4, -2.2, 0.0], "bonds_at_the_saddle": "C–H 1.76 Å", "log10_prefactor": 14.4}, {"step": "cyclo[CCHCCHCH]* → CHCCHCHC*", "rev-vdW-DF2": [-0.22, 1.17, 1.7, 3.8, 5.3], "r²SCAN+rVV10": [-0.28, 1.26, 0.8, 3.0, 4.6], "optB88-vdW": [-0.3, 1.1, 2.4, 4.4, 5.8], "RPBE": [-0.4, 1.12, 2.2, 4.2, 5.6], "bonds_at_the_saddle": "C–C 2.26 Å", "log10_prefactor": 14.1}, {"step": "CHCCHCHC* → CHCCH* + CHC*", "rev-vdW-DF2": [-0.33, 1.01, 3.8, 5.6, 6.8], "r²SCAN+rVV10": [-0.35, 1.05, 3.4, 5.3, 6.6], "optB88-vdW": [-0.23, 1.03, 3.6, 5.4, 6.7], "RPBE": [-0.15, 1.11, 2.8, 4.8, 6.2], "bonds_at_the_saddle": "C–C 1.98 Å", "log10_prefactor": 14.5}, {"step": "CHCCH* → CHCC* + H*", "rev-vdW-DF2": [-0.18, 0.91, 5.7, 7.2, 8.2], "r²SCAN+rVV10": [-0.25, 0.87, 6.1, 7.5, 8.5], "optB88-vdW": [-0.32, 0.8, 6.9, 8.1, 9.0], "RPBE": [-0.21, 0.87, 6.1, 7.5, 8.5], "bonds_at_the_saddle": "C–H 1.63 Å", "log10_prefactor": 15.2}, {"step": "CHC* → C2* + H*", "rev-vdW-DF2": [-0.42, 0.94, 4.3, 5.9, 7.0], "r²SCAN+rVV10": [-0.46, 0.95, 4.2, 5.8, 6.9], "optB88-vdW": [-0.46, 0.91, 4.6, 6.1, 7.2], "RPBE": [-0.35, 0.98, 3.8, 5.5, 6.7], "bonds_at_the_saddle": "C–H 1.67 Å", "log10_prefactor": 14.1}, {"step": "C2* + CH* → CHCC*", "rev-vdW-DF2": [0.74, 1.95, -8.7, -5.0, -2.4], "r²SCAN+rVV10": [0.88, 2.15, -10.8, -6.8, -3.9], "optB88-vdW": [0.73, 2.05, -9.7, -5.9, -3.2], "RPBE": [0.65, 1.95, -8.7, -5.0, -2.4], "bonds_at_the_saddle": "C–C 2.06 Å", "log10_prefactor": 12.1}, {"step": "2 H* → H2(g)", "times": "4", "note": "No minimum was found for H2*, whose pieces stand for it.", "rev-vdW-DF2": [1.92, 1.92, -4.5, -1.0, 1.4], "r²SCAN+rVV10": [2.09, 2.09, -6.3, -2.5, 0.2], "optB88-vdW": [1.9, 1.9, -4.3, -0.9, 1.6], "RPBE": [1.61, 1.61, -1.2, 1.7, 3.8], "log10_prefactor": 15.9}]}, {"dose": "NH3", "sum": "Ta(cyclo[CCHCHCHCH])* + NH3(g) → TaCpN* + H2(g)", "steps": [{"step": "NH3(g) → NH3*", "rev-vdW-DF2": [-1.69, 0.0, 5.3, 5.2, 5.2], "r²SCAN+rVV10": [-1.84, 0.0, 5.3, 5.2, 5.2], "optB88-vdW": [-1.72, 0.0, 5.3, 5.2, 5.2], "RPBE": [-1.22, 0.0, 5.3, 5.2, 5.2]}, {"step": "NH3* → NH2* + H*", "rev-vdW-DF2": [-1.23, 0.82, 5.1, 6.3, 7.1], "r²SCAN+rVV10": [-1.3, 0.83, 4.9, 6.1, 7.0], "optB88-vdW": [-1.26, 0.85, 4.7, 6.0, 6.9], "RPBE": [-1.04, 0.94, 3.7, 5.2, 6.2], "bonds_at_the_saddle": "N–H 1.40 Å", "log10_prefactor": 13.4}, {"step": "NH2* → NH* + H*", "rev-vdW-DF2": [-0.64, 1.0, 4.3, 5.8, 6.9], "r²SCAN+rVV10": [-0.66, 1.03, 3.9, 5.5, 6.7], "optB88-vdW": [-0.66, 1.06, 3.6, 5.3, 6.5], "RPBE": [-0.55, 1.1, 3.2, 4.9, 6.2], "bonds_at_the_saddle": "N–H 1.44 Å", "log10_prefactor": 14.6}, {"step": "Ta(cyclo[CCHCHCHCH])* + H* → Ta(Cp)*", "rev-vdW-DF2": [0.44, 1.07, 2.2, 4.2, 5.6], "r²SCAN+rVV10": [0.5, 1.17, 1.2, 3.3, 4.9], "optB88-vdW": [0.4, 1.08, 2.0, 4.1, 5.5], "RPBE": [0.2, 0.96, 3.4, 5.2, 6.4], "bonds_at_the_saddle": "C–H 1.51 Å", "log10_prefactor": 13.6}, {"step": "Ta(Cp)* + NH* → TaCp(NH)*", "note": "Its lowest proposed path had no saddle. Any further barrier is the height of a pose on that path over the lowest one.", "rev-vdW-DF2": [-0.04, 0.47, 8.2, 9.2, 9.9], "r²SCAN+rVV10": [-0.02, 0.5, 7.9, 8.9, 9.6], "optB88-vdW": [0.0, 0.45, 8.4, 9.3, 10.0], "RPBE": [0.09, 0.5, 7.9, 8.9, 9.6], "log10_prefactor": 13.3}, {"step": "TaCp(NH)* → TaCpN* + H*", "rev-vdW-DF2": [-0.71, 0.69, 6.7, 7.8, 8.6], "r²SCAN+rVV10": [-0.71, 0.75, 6.2, 7.4, 8.2], "optB88-vdW": [-0.73, 0.71, 6.5, 7.7, 8.5], "RPBE": [-0.65, 0.69, 6.8, 7.9, 8.7], "bonds_at_the_saddle": "N–H 1.39 Å", "log10_prefactor": 13.9}, {"step": "2 H* → H2(g)", "values": "as above"}]}, {"dose": "H2", "sum": "TaCpN* + 2 CHCC* + 17 H2(g) → TaN(s) + 10 CH4(g) + CH*", "steps": [{"step": "H2(g) → 2 H*", "times": "17", "note": "No minimum was found for H2*, whose pieces stand for it.", "rev-vdW-DF2": [-1.92, 0.0, 5.8, 5.7, 5.7], "r²SCAN+rVV10": [-2.09, 0.0, 5.8, 5.7, 5.7], "optB88-vdW": [-1.9, 0.0, 5.8, 5.7, 5.7], "RPBE": [-1.61, 0.0, 5.8, 5.7, 5.7]}, {"step": "CHCC* → C2* + CH*", "times": "3", "rev-vdW-DF2": [-0.74, 1.21, -0.8, 1.5, 3.0], "r²SCAN+rVV10": [-0.88, 1.27, -1.4, 0.9, 2.6], "optB88-vdW": [-0.73, 1.31, -1.9, 0.5, 2.2], "RPBE": [-0.65, 1.3, -1.7, 0.7, 2.3], "bonds_at_the_saddle": "C–C 2.06 Å", "log10_prefactor": 12.1}, {"step": "TaCpN* + H* → TaCp(NH)*", "rev-vdW-DF2": [0.71, 1.4, -1.7, 0.9, 2.7], "r²SCAN+rVV10": [0.71, 1.46, -2.3, 0.4, 2.3], "optB88-vdW": [0.73, 1.44, -2.1, 0.6, 2.4], "RPBE": [0.65, 1.33, -1.0, 1.5, 3.2], "bonds_at_the_saddle": "N–H 1.39 Å", "log10_prefactor": 13.2}, {"step": "TaCp(NH)* → Ta(Cp)* + NH*", "note": "Its lowest proposed path had no saddle. Any further barrier is the height of a pose on that path over the lowest one.", "rev-vdW-DF2": [0.04, 0.51, 8.1, 9.1, 9.9], "r²SCAN+rVV10": [0.02, 0.52, 7.9, 9.0, 9.7], "optB88-vdW": [0.0, 0.46, 8.6, 9.6, 10.2], "RPBE": [-0.09, 0.41, 9.1, 9.9, 10.5], "log10_prefactor": 13.6}, {"step": "NH* → H* + N*", "rev-vdW-DF2": [-0.04, 1.58, -2.6, 0.1, 2.0], "r²SCAN+rVV10": [-0.03, 1.64, -3.1, -0.3, 1.6], "optB88-vdW": [-0.07, 1.62, -3.0, -0.2, 1.8], "RPBE": [-0.02, 1.62, -2.9, -0.2, 1.8], "bonds_at_the_saddle": "N–H 1.46 Å", "log10_prefactor": 14.1}, {"step": "Ta(Cp)* + H* → TaH(Cp)*", "rev-vdW-DF2": [0.08, 0.64, 6.9, 8.1, 8.9], "r²SCAN+rVV10": [0.06, 0.67, 6.6, 7.8, 8.7], "optB88-vdW": [0.04, 0.62, 7.1, 8.3, 9.1], "RPBE": [-0.07, 0.49, 8.5, 9.4, 10.0], "bonds_at_the_saddle": "Ta–H 2.63 Å", "log10_prefactor": 13.7}, {"step": "TaH(Cp)* + H* → TaH2(Cp)*", "rev-vdW-DF2": [0.02, 0.67, 6.7, 7.9, 8.7], "r²SCAN+rVV10": [0.01, 0.72, 6.2, 7.4, 8.3], "optB88-vdW": [0.02, 0.71, 6.4, 7.6, 8.5], "RPBE": [-0.01, 0.7, 6.4, 7.7, 8.5], "bonds_at_the_saddle": "Ta–H 2.63 Å", "log10_prefactor": 13.8}, {"step": "TaH2(Cp)* → TaH2* + (Cp)*", "note": "Its top is the highest of several saddles.", "rev-vdW-DF2": [1.04, 1.67, -4.0, -1.0, 1.1], "r²SCAN+rVV10": [0.99, 1.73, -4.6, -1.5, 0.7], "optB88-vdW": [1.08, 1.6, -3.3, -0.4, 1.6], "RPBE": [1.74, 1.96, -7.1, -3.6, -1.1], "bonds_at_the_saddle": "Ta–C 3.30 Å", "log10_prefactor": 13.7}, {"step": "(Cp)* → cyclo[CCHCHCHCH]* + H*", "rev-vdW-DF2": [-0.78, 0.79, 6.0, 7.3, 8.2], "r²SCAN+rVV10": [-0.8, 0.83, 5.5, 6.9, 7.9], "optB88-vdW": [-0.82, 0.78, 6.1, 7.3, 8.2], "RPBE": [-0.88, 0.81, 5.7, 7.1, 8.0], "bonds_at_the_saddle": "C–H 1.72 Å", "log10_prefactor": 14.2}, {"step": "cyclo[CCHCHCHCH]* → cyclo[CCHCCHCH]* + H*", "values": "as above"}, {"step": "cyclo[CCHCCHCH]* → CHCCHCHC*", "values": "as above"}, {"step": "CHCCHCHC* → CHCCH* + CHC*", "values": "as above"}, {"step": "CHCCH* → CHCC* + H*", "values": "as above"}, {"step": "TaH2* → TaH* + H*", "note": "Its lowest proposed path had no saddle. Any further barrier is the height of a pose on that path over the lowest one.", "rev-vdW-DF2": [0.02, 8.4, 9.1, 9.7], "r²SCAN+rVV10": [0.08, 7.2, 8.1, 8.8], "optB88-vdW": [0.03, 0.44, 8.2, 9.0, 9.6], "RPBE": [0.08, 0.52, 7.4, 8.3, 9.0], "log10_prefactor": 12.9}, {"step": "TaH* → Ta* + H*", "rev-vdW-DF2": [0.16, 0.66, 6.6, 7.8, 8.6], "r²SCAN+rVV10": [0.21, 0.73, 5.9, 7.2, 8.1], "optB88-vdW": [0.17, 0.67, 6.5, 7.7, 8.5], "RPBE": [0.2, 0.69, 6.2, 7.5, 8.3], "bonds_at_the_saddle": "Ta–H 2.77 Å", "log10_prefactor": 13.6}, {"step": "C2* + H* → CHC*", "times": "3", "rev-vdW-DF2": [0.42, 1.36, -0.8, 1.7, 3.4], "r²SCAN+rVV10": [0.46, 1.41, -1.4, 1.2, 3.0], "optB88-vdW": [0.46, 1.37, -0.9, 1.6, 3.3], "RPBE": [0.35, 1.34, -0.6, 1.8, 3.6], "bonds_at_the_saddle": "C–H 1.67 Å", "log10_prefactor": 13.6}, {"step": "CHC* + H* → C2H2*", "times": "4", "rev-vdW-DF2": [-0.04, 1.26, 0.5, 2.8, 4.4], "r²SCAN+rVV10": [-0.06, 1.35, -0.5, 2.0, 3.7], "optB88-vdW": [-0.06, 1.23, 0.8, 3.0, 4.6], "RPBE": [-0.17, 1.25, 0.6, 2.9, 4.5], "bonds_at_the_saddle": "C–H 1.88 Å", "log10_prefactor": 13.8}, {"step": "C2H2* + H* → CH2CH*", "times": "4", "rev-vdW-DF2": [0.9, 1.29, -0.3, 2.1, 3.8], "r²SCAN+rVV10": [0.91, 1.35, -1.0, 1.6, 3.3], "optB88-vdW": [0.94, 1.27, -0.1, 2.3, 4.0], "RPBE": [0.94, 1.26, 0.0, 2.4, 4.0], "bonds_at_the_saddle": "C–H 1.74 Å", "log10_prefactor": 13.4}, {"step": "CH2CH* → CH2* + CH*", "times": "4", "rev-vdW-DF2": [-0.55, 1.17, 1.4, 3.5, 5.1], "r²SCAN+rVV10": [-0.57, 1.28, 0.2, 2.6, 4.2], "optB88-vdW": [-0.64, 1.03, 2.9, 4.8, 6.1], "RPBE": [-0.74, 0.91, 4.2, 5.9, 7.1], "bonds_at_the_saddle": "C–C 2.55 Å", "log10_prefactor": 13.9}, {"step": "CH* + H* → CH2*", "times": "6", "rev-vdW-DF2": [0.75, 1.12, 1.4, 3.5, 4.9], "r²SCAN+rVV10": [0.84, 1.21, 0.4, 2.7, 4.2], "optB88-vdW": [0.77, 1.13, 1.2, 3.4, 4.8], "RPBE": [0.71, 1.09, 1.7, 3.7, 5.1], "bonds_at_the_saddle": "C–H 1.66 Å", "log10_prefactor": 13.3}, {"step": "CH2* + H* → CH3*", "times": "10", "rev-vdW-DF2": [0.65, 1.2, 0.2, 2.4, 4.0], "r²SCAN+rVV10": [0.64, 1.21, 0.0, 2.3, 3.9], "optB88-vdW": [0.59, 1.21, 0.1, 2.4, 4.0], "RPBE": [0.4, 1.12, 1.0, 3.1, 4.6], "bonds_at_the_saddle": "C–H 1.47 Å", "log10_prefactor": 13.0}, {"step": "CH3* + H* → CH4*", "times": "10", "rev-vdW-DF2": [0.82, 1.14, 0.9, 3.0, 4.5], "r²SCAN+rVV10": [0.89, 1.2, 0.2, 2.5, 4.0], "optB88-vdW": [0.85, 1.21, 0.1, 2.4, 4.0], "RPBE": [0.73, 1.13, 1.0, 3.1, 4.6], "bonds_at_the_saddle": "C–H 1.44 Å", "log10_prefactor": 13.0}, {"step": "CH4* → CH4(g)", "times": "10", "rev-vdW-DF2": [0.44, 0.44, 10.2, 10.8, 11.2], "r²SCAN+rVV10": [9.0, 9.9, 10.4], "optB88-vdW": [0.46, 0.46, 9.9, 10.6, 11.1], "RPBE": [0.02, 0.02, 13.0, 13.1, 13.1], "log10_prefactor": 14.6}, {"step": "Ta* → Ta(s)", "reaction_energy_eV": {"rev-vdW-DF2": -1.59, "r²SCAN+rVV10": -1.78, "optB88-vdW": -1.56, "RPBE": -1.72}}, {"step": "3/5 Ta(s) + N* → 1/5 Ta3N5(s)", "times": "5/3", "reaction_energy_eV": {"rev-vdW-DF2": -0.31, "r²SCAN+rVV10": -0.41, "optB88-vdW": -0.35, "RPBE": -0.19}}, {"step": "1/2 Ta3N5(s) → 3/2 TaN(s) + N*", "times": "2/3", "reaction_energy_eV": {"rev-vdW-DF2": -0.84, "r²SCAN+rVV10": -0.72, "optB88-vdW": -0.7, "RPBE": -0.65}}]}]}, "competing_reactions": {"fastest_steps_of_each_reactant_and_ligand": {"TaH3Cp2*": [{"step": "TaH3Cp2* → TaH2Cp2* + H*, with no saddle by assumption", "values": "as above"}, {"step": "TaH3Cp2* → TaH2Cp2* + H*", "note": "Its top isn't a converged saddle, but is held where a learned potential's was.", "rev-vdW-DF2": [-1.28, 0.35, 9.8, 10.2, 10.5], "r²SCAN+rVV10": [-1.4, 0.32, 10.1, 10.5, 10.8], "optB88-vdW": [-1.2, 0.4, 9.1, 9.7, 10.1], "RPBE": [-0.86, 0.48, 8.3, 9.0, 9.5], "log10_prefactor": 13.2}, {"step": "TaH3Cp2* → TaH3(Cp)* + (Cp)*", "rev-vdW-DF2": [-2.09, 8.4, 9.3, 10.0], "r²SCAN+rVV10": [-2.21, 0.58, 8.0, 9.0, 9.7], "optB88-vdW": [-1.98, 0.52, 8.7, 9.5, 10.1], "RPBE": [-1.85, 0.49, 9.0, 9.8, 10.4], "bonds_at_the_saddle": "Ta–C 3.19 Å", "log10_prefactor": 14.1}, {"step": "TaH3Cp2* → TaH3Cp2(g)", "rev-vdW-DF2": [3.49, 3.49, -19.0, -12.5, -8.0], "r²SCAN+rVV10": [3.88, 3.88, -23.1, -15.9, -10.8], "optB88-vdW": [3.59, 3.59, -20.0, -13.3, -8.7], "RPBE": [1.39, 1.39, 3.3, 5.9, 7.8], "log10_prefactor": 18.2}], "NH3*": [{"step": "NH3* + N* → NH2* + NH*", "rev-vdW-DF2": [-1.19, 0.25, 10.9, 11.1, 11.2], "r²SCAN+rVV10": [-1.27, 0.26, 10.7, 11.0, 11.1], "optB88-vdW": [-1.19, 0.29, 10.4, 10.7, 10.9], "RPBE": [-1.02, 0.39, 9.4, 9.8, 10.2], "bonds_at_the_saddle": "N–H 1.34 Å, N–H 1.34 Å", "log10_prefactor": 13.2}, {"step": "NH3* + NH* → 2 NH2*", "rev-vdW-DF2": [-0.59, 0.72, 5.4, 6.5, 7.2], "r²SCAN+rVV10": [-0.64, 0.74, 5.2, 6.3, 7.1], "optB88-vdW": [-0.6, 0.77, 4.8, 6.0, 6.9], "RPBE": [-0.49, 0.88, 3.7, 5.1, 6.1], "bonds_at_the_saddle": "N–H 1.34 Å, H–N 1.35 Å", "log10_prefactor": 12.8}, {"step": "NH3* → NH2* + H*", "values": "as above"}, {"step": "NH3* → NH3(g)", "rev-vdW-DF2": [1.69, 1.69, -1.3, 1.6, 3.6], "r²SCAN+rVV10": [1.84, 1.84, -3.0, 0.2, 2.5], "optB88-vdW": [1.72, 1.72, -1.6, 1.3, 3.4], "RPBE": [1.22, 1.22, 3.7, 5.7, 7.1], "log10_prefactor": 16.4}], "(Cp)*": [{"step": "(Cp)* → cyclo[CCHCHCHCH]* + H*", "values": "as above"}]}, "the_precursor_alone": {"about": "One dose and purge of the precursor on the clean face at 400 °C, in rev-vdW-DF2's simulation.", "gases_given_off_less_taken_up_per_nm2": {"H2(g)": 7.2, "TaH3Cp2(g)": -1.9, "C2H2(g)": 0.3}, "left_on_each_nm2": {"CHCC*": 1.9, "Ta(cyclo[CCHCHCHCH])*": 1.9, "C2*": 1.6}, "doubt": "For its gases to leave at 400 °C, the model's crowding has to weaken their binding: C2H2's by at least 1.2 eV. On a real face they may stay, or react in another way.", "one_of_its_routes": "TaH3Cp2(g) → Ta(cyclo[CCHCHCHCH])* + CHCC* + 4 H2(g) + C2*", "steps": [{"step": "TaH3Cp2(g) → TaH3Cp2*", "values": "as above"}, {"step": "TaH3Cp2* → TaH2Cp2* + H*, with no saddle by assumption", "values": "as above"}, {"step": "TaH2Cp2* → TaHCp2* + H*", "values": "as above"}, {"step": "TaHCp2* → TaCp2* + H*", "values": "as above"}, {"step": "TaCp2* → Ta(cyclo[CCHCHCHCH])(Cp)* + H*", "values": "as above"}, {"step": "Ta(cyclo[CCHCHCHCH])(Cp)* → Ta(Cp)* + cyclo[CCHCHCHCH]*", "values": "as above"}, {"step": "Ta(Cp)* → Ta(cyclo[CCHCHCHCH])* + H*", "values": "as above"}, {"step": "cyclo[CCHCHCHCH]* → cyclo[CCHCCHCH]* + H*", "values": "as above"}, {"step": "cyclo[CCHCCHCH]* → CHCCHCHC*", "values": "as above"}, {"step": "CHCCHCHC* → CHCCH* + CHC*", "values": "as above"}, {"step": "CHCCH* → CHCC* + H*", "values": "as above"}, {"step": "CHC* → C2* + H*", "values": "as above"}, {"step": "2 H* → H2(g)", "times": "4", "values": "as above"}]}, "by_thermodynamics": {"about": "Each reactant's most favourable overall reaction by itself or with the film, whatever its rate, among the calculated solids and this network's gases, by rev-vdW-DF2's free energy at 300 °C.", "TaH3Cp2": {"reaction": "TaH3Cp2(g) → TaC(s) + 23/4 C(s) + 13/4 CH4(g)", "electronic energy, and free energy at 200, 300 and 400 °C with each gas at 1 bar, in eV": {"rev-vdW-DF2": [-5.56, -6.83, -7.1, -7.36], "r²SCAN+rVV10": [-5.74, -7.01, -7.28, -7.54], "optB88-vdW": [-5.63, -6.89, -7.16, -7.42], "RPBE": [-4.81, -6.08, -6.35, -6.61]}, "agreement": "The functionals agree on the sign at 300 °C, where they differ by up to 0.93 eV, or 13% of its mean size."}, "NH3": {"reaction": "5 TaN(s) + NH3(g) → Ta5N6(s) + 3/2 H2(g)", "electronic energy, and free energy at 200, 300 and 400 °C with each gas at 1 bar, in eV": {"rev-vdW-DF2": [-0.01, -0.57, -0.62, -0.67], "r²SCAN+rVV10": [0.12, -0.44, -0.49], "optB88-vdW": [-0.15, -0.71, -0.76, -0.81], "RPBE": [0.42, -0.15, -0.19, -0.25]}}, "H2": "none"}, "decomposition_in_the_gas": {"method": "Single points in Gaussian bases in our DFT code, on PBE0-D3(BJ) structures, for the single steps that a search with the learned potential OrbMol-v2 found likeliest. Saddles have transition-state theory's rates, and bonds that break without one a ceiling, from rejoining at every collision. The rates are for 10 Pa of the vapour in 100 Pa of N2, and are forward ones alone, so less is lost where the products rejoin. Surfaces, chains and routes of several steps aren't counted, and can be far faster. Against 5 measured rates of silanes' and aluminium alkyls' eliminations at high pressure, the rates were off by a mean factor of 18.1 in ωB97M-V, 19.8 in PBE0-D3(BJ) and 86.0 in r²SCAN-D4. As free-energy barriers, in ωB97M-V, 8 differences between them of over 0.2 eV (0.68 on average) were 29% off, and 100% had the right sign. So ωB97M-V missed our pass mark (tenfold, with differences under 50% off and 85% right in sign). No transition metal's rate was checked, nor the slowing at low pressure. These rates aren't in the simulation.", "TaH3Cp2": {"fastest_at_400_°C": "TaH3Cp2 → TaHCp2 + H2", "doubts": ["Some of these results are doubtful; see the notes after them."], "log10 of a ceiling on the calculated channels' forward rate per second at 200, 300 and 400 °C": {"ωB97M-V": [4.0, 5.8, 6.4], "PBE0-D3(BJ)": [3.6, 5.7, 6.4], "r²SCAN-D4": [3.8, 5.7, 6.4], "ωB97M(2)": [2.4, 5.0, 6.2], "CCSD(T)": [3.4, 5.6, 6.4]}, "notes_on_the_results": {"doubts": ["The fastest channel, TaH3Cp2 → TaHCp2 + H2, needs a change of spin, so its real rate may be lower by many powers of ten."]}}, "NH3": {"fastest_at_400_°C": "NH3 → NH2 + H", "log10 of a ceiling on the calculated channels' forward rate per second at 200, 300 and 400 °C": {"ωB97M-V": [-38.2, -29.6, -23.6], "PBE0-D3(BJ)": [-36.8, -28.6, -22.7], "r²SCAN-D4": [-36.3, -28.1, -22.3], "ωB97M(2)": [-38.4, -29.8, -23.8], "CCSD(T)": [-37.9, -29.4, -23.5]}}, "H2": {"fastest_at_400_°C": "H2 → 2 H", "log10 of a ceiling on the calculated channels' forward rate per second at 200, 300 and 400 °C": {"ωB97M-V": [-39.8, -31.6, -25.8], "PBE0-D3(BJ)": [-38.0, -30.1, -24.5], "r²SCAN-D4": [-39.4, -31.3, -25.6], "ωB97M(2)": [-39.8, -31.6, -25.8], "CCSD(T)": [-40.2, -31.9, -26.1]}}}}, "simulated_growth": {"about": "Simulated every 25 °C. Growth is the metal's atoms a nm² in the last cycle, and counts from 0.15. It's unlimited, as in chemical vapour deposition, if it's over 30 or if a dose of the precursor by itself still deposits over a quarter as much after 200 to 1,900 s of it, on the shared steps, which lack any traps or routes that this cycle's add. That deposit may then still be changing, by tenfold or more. What one reactant deposits otherwise is named at about that share, and etching is a net loss of the metal. Such rates assume an endless supply of gas. Self-limited growth needn't be saturated, since the cycle may clear the residues that stop a reactant by itself. A window is where growth is self-limited, the metal's share of the deposit is within 9 at.% of the film's, the precursor doesn't go on depositing with its residues, and no foreign solid is named. One is named only if it's favoured at the end of every dose (in unlimited growth, of the precursor's), among the elements and the incomplete set of compounds, nearly all binary, that were calculated. The face also has to hold over one atom a nm² of each of its foreign elements, even if only in whole ligands, so a solid may be favoured within a window too. Of several, the one that gains most for each of its atoms is named, though another may be more stable. Where the cycles swing, and no solid passes that test in all of them, one that passes it in over half of them is named. Wherever growth passed those tests as self-limited, up to five cycles were also run with the precursor's dose 100 times as long, and likewise with that of any co-reactant with Al or Zn. The precursor's part of a deposit is its metal, and that co-reactant's is all the rest. Unless that part was then under 4.5 atoms a nm², or under 7.5 times the usual growth, whole runs followed with the dose 10 and 100 times as long, and one that swings gives its mean. A rise from one length to the next is steep if each usual dose's length adds over 0.15 atoms a nm², and over a quarter of the usual growth. Growth doesn't count as self-limited where that part passes 45 atoms a nm² (80 for the precursor on a metal, with a co-reactant of Si or B, or with one of Al or Zn where the precursor alone deposits under 0.15) with or after a steep rise, even if it then levels off. Where the hundredfold dose gave under 45, but over 13.5 and over 22.5 times the usual growth, a dose 1,000 times as long was run too, which counts only if its own rise is steep. All those runs start from the clean face, which a longer dose can poison sooner, so a rise can be missed. The amounts are given up to 400 °C, and not for the further runs. All four functionals put every checked deposition from a halide, a carbonyl or RuO4 too far uphill, by about half of its enthalpy's mean size, so a lack of growth, or etching, may be false even where they agree.", "doubt": "On a nitride the model has only some of the states through which a real cycle may run, and the metal has to lose its halogens and organic ligands before it joins the film. That can decide the outcome, so a lack of growth may be false. As the precursor lands, a ligand already lets go of much of its hold on the metal, so its binding includes that, and its first barriers aren't those of the whole molecule. Whether a search finds such a form is partly chance, and can make similar precursors' binding differ by over 2 eV. The precursor's carbon has no sink in the model's main runs, so any that stays shuts the face, and limits the growth by assumption. A lack of deposition by the precursor alone, or a window's upper end, is therefore no sign that it's stable. In the other limit, if its carbon can also become graphite with no barrier, which may be too easy, the precursor alone first goes on depositing at 650 °C in rev-vdW-DF2. Only bare C atoms and chains become graphite, so any other fragments can jam the face, and delay that by over 100 K. At 450 °C in rev-vdW-DF2; 475 °C in r²SCAN+rVV10 the cycles don't settle, but swing, and their mean is given. Such swings need the model's uniform layer, and may not be real. In rev-vdW-DF2 at 225 to 400 °C a dose converts or removes nearly all of the main solid in the one layer within reach, so with a deeper reach it might go on.", "rev-vdW-DF2": {"outcomes": {"50 to 200 °C": "no growth of TaN", "225 to 425 °C": "no growth of TaN; a dose converts or removes nearly all of the main solid within reach, so the amounts may depend on that assumed depth", "450 to 650 °C": "self-limited growth; a dose converts or removes nearly all of the main solid within reach, so the amounts may depend on that assumed depth"}, "°C": [100, 150, 200, 250, 300, 350, 400], "Ta in a cycle": [0, 0, 0, 0, 0, 0, 0], "N in a cycle": [0, 0, 0, 0, 0, 0, 0], "Ta from the precursor alone, with no sink for its carbon": [0, 0, 0, 0, 0, 0, 0], "Ta from the precursor alone, if its residues can form solids, and its carbon graphite, with no barrier": [0, 0, 0, 0, 0, 0, 0], "still_changing_in_the_last_cycle": "75 and 250 °C", "where_the_layer_swings_from_cycle_to_cycle_so_that_the_last_ones'_mean_is_given": "450 °C", "C left in broken ligands by its first dose": [9.4, 9.5, 9.6, 9.8, 12, 18, 18], "at_400_°C_where_the_cycles_give_no_growth": {"left_on_each_nm2": {"Ta(cyclo[CCHCHCHCH])*": 4.1, "N*": 3.6, "H*": 0.066}, "most_limiting_step": "Ta(cyclo[CCHCHCHCH])* → Ta* + cyclo[CCHCHCHCH]*, in the dose and purge of NH3. Its barrier on the bare face is 2.51 eV. Made ten times faster both ways, it raises the growth a few cycles later from 0.0012 to 0.012, the most of 35 tried that pile up no residue. Over the last 20 of 200 more cycles the mean growth is 0.012 with that haste, and 0.0012 without. It makes a bare adatom, which real growth may not need."}}, "r²SCAN+rVV10": {"outcomes": {"50 to 250 °C": "no growth of TaN", "275 to 450 °C": "no growth of TaN; a dose converts or removes nearly all of the main solid within reach, so the amounts may depend on that assumed depth", "475 to 650 °C": "self-limited growth; a dose converts or removes nearly all of the main solid within reach, so the amounts may depend on that assumed depth"}, "°C": [100, 150, 200, 250, 300, 350, 400], "Ta in a cycle": [0, 0, 0, 0, 0, 0, 0], "N in a cycle": [0, 0, 0, 0, 0, 0, 0], "Ta from the precursor alone, with no sink for its carbon": [0, 0, 0, 0, 0, 0, 0], "Ta from the precursor alone, if its residues can form solids, and its carbon graphite, with no barrier": [0, 0, 0, 0, 0, 0, 0], "still_changing_in_the_last_cycle": "100 °C", "where_the_layer_swings_from_cycle_to_cycle_so_that_the_last_ones'_mean_is_given": "475 °C", "C left in broken ligands by its first dose": [9.4, 9.4, 9.5, 9.5, 9.8, 13, 18], "at_400_°C_where_the_cycles_give_no_growth": {"left_on_each_nm2": {"Ta(cyclo[CCHCHCHCH])*": 4.1, "N*": 3.6, "H*": 0.79}, "most_limiting_step": "Ta(cyclo[CCHCHCHCH])* → Ta* + cyclo[CCHCHCHCH]*, in the dose and purge of NH3. Its barrier on the bare face is 2.64 eV. Made ten times faster both ways, it raises the growth a few cycles later from 0.00012 to 0.0011, the most of 34 tried that pile up no residue. Over the last 20 of 200 more cycles the mean growth is 0.0011 with that haste, and 0.00012 without. It makes a bare adatom, which real growth may not need."}}, "optB88-vdW": {"outcomes": {"50 to 200 °C": "no growth of TaN", "225 °C": "no growth of TaN, with solid C favoured", "250 to 300 °C": "no growth of TaN", "325 to 450 °C": "no growth of TaN; a dose converts or removes nearly all of the main solid within reach, so the amounts may depend on that assumed depth", "475 to 650 °C": "self-limited growth; a dose converts or removes nearly all of the main solid within reach, so the amounts may depend on that assumed depth"}, "°C": [100, 150, 200, 250, 300, 350, 400], "Ta in a cycle": [0, 0, 0, 0, 0, 0, 0.0078], "N in a cycle": [0, 0, 0, 0, 0, 0, 0.0095], "Ta from the precursor alone, with no sink for its carbon": [0, 0, 0, 0, 0, 0, 0], "Ta from the precursor alone, if its residues can form solids, and its carbon graphite, with no barrier": [0, 0, 0, 0, 0, 0, 0], "still_changing_in_the_last_cycle": "75 °C", "C left in broken ligands by its first dose": [9.4, 10, 10, 12, 17, 19, 19], "at_400_°C_where_the_cycles_give_no_growth": {"left_on_each_nm2": {"Ta(cyclo[CCHCHCHCH])*": 4.0, "N*": 3.6}, "most_limiting_step": "Ta(cyclo[CCHCHCHCH])* → Ta* + cyclo[CCHCHCHCH]*, in the dose and purge of NH3. Its barrier on the bare face is 2.40 eV. Made ten times faster both ways, it raises the growth a few cycles later from 0.0078 to 0.066, the most of 32 tried that pile up no residue. Over the last 20 of 200 more cycles the mean growth is 0.064 with that haste, and 0.0078 without. It makes a bare adatom, which real growth may not need."}}, "RPBE": {"outcomes": {"50 to 300 °C": "no growth of TaN", "325 °C": "no growth of TaN; a dose converts or removes nearly all of the main solid within reach, so the amounts may depend on that assumed depth", "350 to 425 °C": "no growth of TaN", "450 to 525 °C": "no growth of TaN; a dose converts or removes nearly all of the main solid within reach, so the amounts may depend on that assumed depth", "550 to 650 °C": "self-limited growth; a dose converts or removes nearly all of the main solid within reach, so the amounts may depend on that assumed depth"}, "°C": [100, 150, 200, 250, 300, 350, 400], "Ta in a cycle": [0, 0, 0, 0, 0, 0, 0], "N in a cycle": [0, 0, 0, 0, 0, 0, 0], "Ta from the precursor alone, with no sink for its carbon": [0, 0, 0, 0, 0, 0, 0], "Ta from the precursor alone, if its residues can form solids, and its carbon graphite, with no barrier": [0, 0, 0, 0, 0, 0, 0], "C left in broken ligands by its first dose": [8.9, 9.3, 9.4, 9.6, 11, 12, 16], "at_400_°C_where_the_cycles_give_no_growth": {"left_on_each_nm2": {"N*": 3.6, "TaCpN*": 2.6, "Ta(cyclo[CCHCHCHCH])*": 0.41}, "most_limiting_step": "Ta(cyclo[CCHCHCHCH])* → Ta* + cyclo[CCHCHCHCH]*, in the dose and purge of TaH3Cp2. Its barrier on the bare face is 2.61 eV. Made ten times faster both ways, it raises the growth a few cycles later from 1.4e-05 to 0.00014, the most of 1 tried that pile up no residue. Over the last 20 of 200 more cycles the mean growth is 0.00013 with that haste, and 1.5e-05 without. It makes a bare adatom, which real growth may not need."}}, "rev-vdW-DF2, if every adsorbate crowds every other": {"50 to 225 °C": "no growth of TaN", "250 to 325 °C": "no growth of TaN, with solid TaC favoured", "350 to 375 °C": "no growth of TaN, with solid C favoured", "400 to 425 °C": "no growth of TaN, with solid TaC favoured", "450 to 500 °C": "self-limited growth, off the film's composition, with solid TaC favoured", "525 °C": "self-limited growth, off the film's composition", "550 to 625 °C": "self-limited growth, off the film's composition, with solid TaC favoured", "650 °C": "self-limited growth, off the film's composition"}}, "one_simulated_cycle": {"about": "The mean of the last 33 of the 100 cycles, which swing, of rev-vdW-DF2's simulation at 450 °C, on each nm². Only the largest amounts are given.", "doses": [{"dose": "TaH3Cp2", "gases_given_off_less_taken_up": {"H2(g)": 3.1, "TaH3Cp2(g)": -0.7, "N2(g)": 0.33, "C2H2(g)": 0.14, "HCN(g)": 0.0068, "CH4(g)": 0.0063, "C2H4(g)": 0.0052}, "left_after_its_purge": {"N*": 3.5, "CHCC*": 2.9, "Ta(cyclo[CCHCHCHCH])*": 1.8, "C2*": 0.21}, "change_in_solids": {"TaN(s)": 0.23, "Ta5N6(s)": -0.037}}, {"dose": "NH3", "gases_given_off_less_taken_up": {"H2(g)": 24000, "NH3(g)": -16000, "N2(g)": 7800, "CH3CCH(g)": 0.73, "C2H2(g)": 0.21}, "left_after_its_purge": {"N*": 3.6, "CHCC*": 2.1, "TaCpN*": 1.3, "Ta(cyclo[CCHCHCHCH])*": 0.48, "C2*": 0.072, "CH*": 0.07}, "change_in_solids": {"TaN(s)": -0.82, "Ta5N6(s)": 0.13, "Ta4N5(s)": 0.032}}, {"dose": "H2", "gases_given_off_less_taken_up": {"H2(g)": -5.6, "CH4(g)": 3.2, "C2H4(g)": 0.34, "N2(g)": 0.11, "C2H2(g)": 0.067, "CH3CCH(g)": 0.012}, "left_after_its_purge": {"N*": 3.5, "CHCC*": 1.4, "CH*": 1.1, "TaCpN*": 0.59, "Ta(cyclo[CCHCHCHCH])*": 0.49, "C2*": 0.21}, "change_in_solids": {"TaN(s)": 1.2, "Ta5N6(s)": -0.091, "Ta4N5(s)": -0.021}}]}, "simulated_window_up_to_400_°C": {"rev-vdW-DF2": "none", "r²SCAN+rVV10": "none", "optB88-vdW": "none", "RPBE": "none", "agreement": "No functional has one.", "rev-vdW-DF2, if every adsorbate crowds every other": "none", "rev-vdW-DF2, if the steps whose tops weren't found have no barrier": "none", "solids_within_a_cycle": "At 450 °C, in most or all of the last cycles, rev-vdW-DF2 favours solid C after TaH3Cp2, by 0.89 eV an atom; and C after NH3, by 0.73 eV an atom; and TaC after H2, by 0.19 eV an atom. The model keeps such atoms on top, for another dose to remove, so a real film may be less pure, or that solid."}}